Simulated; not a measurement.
{"series": "Pt(MeCp)(CH3)2* → Pt(MeCp)(CH3)* + CH3* (MeCp is methylcyclopentadienyl, C6H7), on the clean faces of conductors", "what_changes": "the face", "about": "These values are gathered from the members' own records, and the series may have further members that aren't given here. A pair of members is compared in the methods that have both. The methods disagree on it if two put it in opposite orders, each by more than any stated margin, and it's otherwise too close to tell if one is within that margin. Signs are counted likewise. A percentage is null where the mean size is within the margin. Agreement between methods doesn't show that they're right.", "quantities": [{"quantity": "the reaction's energy, in eV", "methods_and_checks": ["Plane-wave PAW DFT. rev-vdW-DF2 made the structures and vibrations, from starts that learned potentials proposed, and r²SCAN+rVV10, optB88-vdW and RPBE are single points on those structures. optB88-vdW is close kin to rev-vdW-DF2, so their agreement shows little, and RPBE has no dispersion, so it binds large fragments too weakly. A star marks what is adsorbed. Each fragment is alone in its cell on a clean face, where a film that grows is crowded and rough. Energies are electronic, with no zero-point energy unless they say so. Against 9 binding energies of H, O and small molecules on Ru, Rh and Ir, derived from measurements, the mean absolute error was 0.33 eV (29% of the mean size) in rev-vdW-DF2, 0.49 (43%) in r²SCAN+rVV10, 0.33 (29%) in optB88-vdW and 0.29 (25%) in RPBE. In rev-vdW-DF2, all of them were too strong. RPBE's error is mostly that of NH₃ and two alkanes, which it binds too weakly or not at all. In rev-vdW-DF2, 7 differences between them of over 0.2 eV (0.61 on average) were 25% off, and 100% had the right sign. So rev-vdW-DF2 missed our pass mark (0.2 eV and 25%, with differences under 50% off and 85% right in sign). Trends between faces are barely tested. No measured case had a halogen, a precursor or a large ligand, or was on Mo or a compound. In all 26 whole reactions that were checked against tabulated enthalpies (of metal halides, carbonyls and RuO₄), all four methods put the way from the gaseous precursor to the film too far uphill, by a mean 1.6 to 1.9 eV a molecule (47% to 57% of the mean size). Their spread doesn't show this error, and how it's shared among the steps is unknown."], "members": [{"member": "Pt(111)", "note": "Pt(MeCp)(CH3)2* has a ring that lies on the slab, and holds its Pt by only one carbon, so it's well on the way to splitting. Pt(MeCp)(CH3)* has a ring that lies on the slab, and holds its Pt by only one carbon, so it's well on the way to splitting.", "rev-vdW-DF2": -0.27, "r²SCAN+rVV10": -0.35, "optB88-vdW": -0.26, "RPBE": -0.28}, {"member": "PtSi(011)", "rev-vdW-DF2": -1.16, "r²SCAN+rVV10": -1.28, "optB88-vdW": -1.16, "RPBE": -1.45}], "agreement": {"margin": 0.05, "all methods but RPBE": {"on_each_member's_sign": {"agree": 2, "disagree": 0}, "on_each_pair's_order": {"agree": 1, "disagree": 0}}, "all methods": {"on_each_member's_sign": {"agree": 2, "disagree": 0}, "on_each_pair's_order": {"agree": 1, "disagree": 0}}, "r²SCAN+rVV10 against rev-vdW-DF2": {"on_each_member's_sign": {"agree": 2, "disagree": 0}, "on_each_pair's_order": {"agree": 1, "disagree": 0}, "mean_difference": -0.1, "mean_absolute_difference_as_percent_of_the_mean_size": 14.0, "mean_absolute_difference_in_changes_between_members_as_percent_of_their_mean_size": 4.5}, "optB88-vdW against rev-vdW-DF2": {"on_each_member's_sign": {"agree": 2, "disagree": 0}, "on_each_pair's_order": {"agree": 1, "disagree": 0}, "mean_difference": 0.005, "mean_absolute_difference_as_percent_of_the_mean_size": 0.7, "mean_absolute_difference_in_changes_between_members_as_percent_of_their_mean_size": 1.1}, "RPBE against rev-vdW-DF2": {"on_each_member's_sign": {"agree": 2, "disagree": 0}, "on_each_pair's_order": {"agree": 1, "disagree": 0}, "mean_difference": -0.15, "mean_absolute_difference_as_percent_of_the_mean_size": 21.0, "mean_absolute_difference_in_changes_between_members_as_percent_of_their_mean_size": 31.5}}}, {"quantity": "the barrier, as the rise from the reactants to the highest of them, the top and the products, in eV", "methods_and_checks": ["Plane-wave PAW DFT. rev-vdW-DF2 made the structures and vibrations, from starts that learned potentials proposed, and r²SCAN+rVV10, optB88-vdW and RPBE are single points on those structures. optB88-vdW is close kin to rev-vdW-DF2, so their agreement shows little, and RPBE has no dispersion, so it binds large fragments too weakly. A star marks what is adsorbed. Each fragment is alone in its cell on a clean face, where a film that grows is crowded and rough. Energies are electronic, with no zero-point energy unless they say so. Against 15 barriers of small molecules on Ru, Rh, Ir and NiAl, derived from measurements (three are those of functionals that match molecular beams, one of them RPBE), the mean absolute error was 0.41 eV (46% of the mean size) in rev-vdW-DF2, 0.50 (55%) in r²SCAN+rVV10, 0.35 (39%) in optB88-vdW and 0.16 (18%) in RPBE. On average rev-vdW-DF2 put the 7 from the gas 0.56 eV (77%) too low, the 5 splittings on the surface 0.29 eV (31%) too low and the 3 recombinations 0.28 eV (22%) too high. In rev-vdW-DF2, 29 differences between them of over 0.2 eV (0.87 on average) were 58% off, and 86% had the right sign. So rev-vdW-DF2 missed our pass mark (0.2 eV and 25%, with differences under 50% off and 85% right in sign). RPBE met it. Trends between faces are barely tested. No measured case had a halogen, a precursor or a large ligand, or was on Mo or a silicide. In all 26 whole reactions that were checked against tabulated enthalpies (of metal halides, carbonyls and RuO₄), all four methods put the way from the gaseous precursor to the film too far uphill, by a mean 1.6 to 1.9 eV a molecule (47% to 57% of the mean size). Their spread doesn't show this error, and how it's shared among the steps is unknown."], "members": [{"member": "Pt(111)", "note": "Pt(MeCp)(CH3)2* has a ring that lies on the slab, and holds its Pt by only one carbon, so it's well on the way to splitting. Pt(MeCp)(CH3)* has a ring that lies on the slab, and holds its Pt by only one carbon, so it's well on the way to splitting.", "rev-vdW-DF2": 0.71, "r²SCAN+rVV10": 0.69, "optB88-vdW": 0.77, "RPBE": 0.9}, {"member": "PtSi(011)", "rev-vdW-DF2": 0.56, "r²SCAN+rVV10": 0.57, "optB88-vdW": 0.63, "RPBE": 0.6}], "agreement": {"margin": 0.05, "all methods but RPBE": {"on_each_member's_sign": {"agree": 2, "disagree": 0}, "on_each_pair's_order": {"agree": 1, "disagree": 0}}, "all methods": {"on_each_member's_sign": {"agree": 2, "disagree": 0}, "on_each_pair's_order": {"agree": 1, "disagree": 0}}, "r²SCAN+rVV10 against rev-vdW-DF2": {"on_each_member's_sign": {"agree": 2, "disagree": 0}, "on_each_pair's_order": {"agree": 1, "disagree": 0}, "mean_difference": -0.005, "mean_absolute_difference_as_percent_of_the_mean_size": 2.4, "mean_absolute_difference_in_changes_between_members_as_percent_of_their_mean_size": 20.0}, "optB88-vdW against rev-vdW-DF2": {"on_each_member's_sign": {"agree": 2, "disagree": 0}, "on_each_pair's_order": {"agree": 1, "disagree": 0}, "mean_difference": 0.065, "mean_absolute_difference_as_percent_of_the_mean_size": 10.2, "mean_absolute_difference_in_changes_between_members_as_percent_of_their_mean_size": 6.7}, "RPBE against rev-vdW-DF2": {"on_each_member's_sign": {"agree": 2, "disagree": 0}, "on_each_pair's_order": {"agree": 1, "disagree": 0}, "mean_difference": 0.115, "mean_absolute_difference_as_percent_of_the_mean_size": 18.1, "mean_absolute_difference_in_changes_between_members_as_percent_of_their_mean_size": 100.0}}}]}